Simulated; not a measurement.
{"formula": "NaInSe2", "space_group": "R-3m", "property": "the band gap in LAK, TASK, mTASK or HLE17, semilocal stand-ins for a hybrid", "method": {"name": "a meta-GGA made for gaps, starting from the crystal as relaxed in r²SCAN", "program": "VASP 6.6.1", "settings": {"functional": "HLE17"}, "run_in": "HLE17", "in_general": "Each meta-GGA is self-consistent on the ground state's structure and magnetic order, without spin–orbit coupling. Against measured gaps, our mean signed errors for s–p semiconductors and for insulators over 4.5 eV were: TASK +0.1 and −0.5 eV, mTASK +0.4 and +0.5, LAK −0.2 and −2.4, HLE17 −0.3 and −1.7, and r²SCAN −0.6 and −2.5. All were low for oxides with empty d shells, and TASK averaged −0.7 in oxides and fluorides. VASP gives the levels, and our own scripts find the band edges. Any check in GPAW calls Libxc through a wrapper of our own for LAK and HLE17, and makes some of its PAW files afresh.", "caveats": ["HLE17's authors scaled its exchange and correlation empirically, partly to match semiconductors' measured band gaps, and this crystal may have been among those used."]}, "values": {"band_gap_in_HLE17_in_eV": 1.61, "excess_of_the_least_direct_gap_over_the_band_gap_in_HLE17_in_eV": 0.17}, "structure": {"cell": {"a": 3.997, "c": 20.88}, "sites": [["Na", "3a", 0, 0, 0], ["In", "3b", 0, 0, 0.5], ["Se", "6c", 0, 0, 0.2406]], "relaxed_in": "r²SCAN", "starting_structure": "a measured one from the Crystallography Open Database"}, "notes_on_the_results": {"notes": ["Band gap in HLE17, by VASP, on the structure that r²SCAN gave: 1.61 eV, indirect, from a point near k = (0, 0.14, 1.06) to the zone-boundary point k = (0, 0.5, 1). The least direct gap is 1.78 eV, at Γ. Here k is in the reciprocal axes of the conventional cell.", "Band gap in r²SCAN itself, by our DFT code in the ground state: 1.49 eV, indirect, from a point near k = (0, 0.13, 1.04) to the zone-boundary point k = (0, 0.5, 1)."]}, "run_times": {"this_calculation": ["VASP, HLE17 ground state and band-edge search (4 atoms, 108 k-points): 81 s on 16 vCPUs (AMD EPYC)."]}}